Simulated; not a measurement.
{"formula": "LiYCl4", "space_group": "I4_1/a", "property": "orbital make-up of the electronic states", "method": {"name": "r²SCAN, with Löwdin's projections of the states", "program": "our DFT code", "known_error": "In our tests on 61 crystals, our DFT code and VASP agreed within 0.05 eV on a centre and 1 point on a share nine times in ten, but another choice of orbitals often changes a share by 10 to 60% of itself, and typically moves a centre by 0.1 eV, or by 0.3 for an early metal's d and 0.7 for a metal's p."}, "notes": ["Our DFT code projects the states on free atoms' orbitals, made orthogonal by Löwdin's method, and our own script averages over energy, so counts and shares are approximate.", "A shell's centre is the mean energy of the middle 80% of its filled states, over all its element's atoms, and its marks are the means around their 10% and 90% points. Its count includes its share of the bonds, so a formally empty shell has one too.", "Energies are from the valence-band top, and states are counted down to −17 eV. A shell may have gaps between its marks, so its centre is a mean and needn't be a level. Weight in a distant band can pull a mark far out, and the centre too.", "The shares of the highest filled and the lowest empty state are means over any states that are degenerate with them. Those within 0.3 eV can differ, since a flatter band nearby can outweigh that state.", "The rest of the states lies in shells that aren't named, such as most elements' outer s, or in no orbital, as between the atoms. Most metals' empty p shells aren't projected on, so their neighbours' counts and shares take in part of that weight.", "The d shell of Y is wide enough to take in part of the neighbours' states, so its weight in the filled states can be too high.", "The remaining notes are on the crystal's structure and ground state.", "The gap of a halide in r²SCAN is typically 25 to 35% too narrow, by our tests."], "structure": {"origin_choice": 2, "cell": {"a": 6.427, "c": 13.097}, "sites": [["Li", "4a", 0, 0.25, 0.125], ["Y", "4b", 0, 0.25, 0.625], ["Cl", "16f", 0.1717, 0.034, 0.7958]], "relaxed_in": "r²SCAN", "starting_structure": "a calculated one from the Open Quantum Materials Database"}, "values": {"filled_shells": {"Y 4d": {"electrons_per_atom": 1.5, "centre_eV": null, "lower_mark_eV": null, "upper_mark_eV": -0.9}, "Cl 3p": {"electrons_per_atom": 5.5, "centre_eV": -1.52, "lower_mark_eV": -2.9, "upper_mark_eV": -0.3}}, "shares_within_0.3_eV_of_the_valence_band_top_percent": {"Cl 3p": 98, "Y 4d": 1, "the rest": 1}, "shares_within_0.3_eV_of_the_conduction_band_bottom_percent": {"Y 4d": 88, "Cl 3p": 6, "the rest": 6}, "shares_of_the_highest_filled_state_percent": {"Cl 3p": 99, "Y 4d": 1}, "shares_of_the_lowest_empty_state_percent": {"Y 4d": 89, "Cl 3p": 3, "the rest": 7}}, "ground_state": {"method": "r²SCAN", "program": "our DFT code", "energy_above_hull_meV_per_atom": 10, "magnetic_order": "none"}, "notes_on_the_results": {"notes": ["Part of Y 4d lies far down, among the s bands, which pull its lower mark down to −13.6 eV, and can pull its centre too, which comes out at −3.64 eV, so neither is given as a value.", "The remaining notes are on the crystal's structure and ground state.", "An estimate puts this formula's other structure higher. It rests on a stored DFT result in our DFT code's r²SCAN+rVV10, shifted by a fit to the scale of our DFT code's r²SCAN. Only the shift depends on a structure that a learned potential relaxed."]}, "run_times": {"this_property": ["Our DFT code, r²SCAN single point with density of states (12 atoms, 5×5×5 k-mesh, 10×10×10 k-mesh for the density of states): 25 s on 16 vCPUs (Intel Xeon)."]}}